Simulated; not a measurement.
{"formula": "BaGa2UBr8", "space_group": "P2/m", "property": "effective masses", "method": {"name": "r²SCAN+U without spin–orbit coupling or phonons, as the bare bands' conductivity masses, averaged over each edge's carriers at 300 K", "program": "The DFT code and BoltzTraP2 26.3.1", "known_error": "We have no test on magnets or on bands as narrow as its electrons', whose masses depend strongly on the functional and the U, and whose real carriers often hop as small polarons."}, "notes": ["A carrier's mass is the harmonic mean over directions.", "The distance to the next band is the least at one k-point, among the states within 0.1 eV of the edge.", "A density-of-states mass is that of one band with both spins which would hold as many carriers.", "The moments are held in their order, which a real crystal may have lost at 300 K. Another order, even of nearly the same energy, can halve or double a heavy mass.", "Values are capped at 50 mₑ. A heavier mass is only rough, and the interpolation's noise can make it far too light.", "These masses can depend strongly on the U, and with the same U two codes differed by a quarter in one of our tests. Real carriers in such a crystal may hop as small polarons, which are left out.", "In reality an actinide's 5f bands are much changed by spin–orbit coupling and by correlation, which are left out, so the figures for any edge that is made of them are only a rough guide.", "Coordinates of k are in the reciprocal axes of the conventional cell.", "The remaining notes are on the crystal's structure and ground state.", "The ground state's moments on uranium are the spins alone, without the orbital moments that spin–orbit coupling brings. The real moments on uranium, and their order, may be quite different, or they may vanish.", "In our tests on UO₂, CeO₂ and CeF₃, the gap in r²SCAN+U was about 1 to 3 eV too narrow (against the measured gaps in Chen and Kaltsoyannis, J. Phys. Chem. C 126, 11426, 2022; Lukens et al., Chemical Science, 2023; and Itoh et al., Journal of Luminescence, 2009).", "r²SCAN+U can choose the wrong magnetic order, or give one to a crystal that really has none."], "caution": "Some of these results are doubtful; see the notes after them.", "structure": {"cell": {"a": 7.177, "b": 9.234, "c": 7.067, "beta": 91.84}, "sites": [["Ba", "1a", 0, 0, 0], ["Ga", "2l", 0.5, 0.2331, 0.5], ["U", "1b", 0, 0.5, 0], ["Br", "2m", 0.2641, 0, 0.374], ["Br", "2n", 0.2103, 0.5, 0.3275], ["Br", "4o", 0.2357, 0.2794, 0.8609]], "relaxed_in": "r²SCAN+U (U = 1 eV on uranium)", "starting_structure": "a calculated one from the Alexandria database"}, "values": {"electron_mass_mₑ": 20, "electron_masses_by_direction_mₑ": {"at 10° from a": 8.3, "at 10° from the normal to the ab plane": 38, "along b": "over 50"}, "electron_density_of_states_mass_mₑ": 9.0, "effective_density_of_conduction_states_at_300_K_per_cm3": 6.8e+20, "conduction_bottom_at": "near k = (0.44, 0, 0.29)", "distance_to_the_next_conduction_band_of_its_spin_eV": 0.06, "distance_to_the_conduction_bottom_of_the_other_spin_eV": 1.05, "hole_mass_mₑ": 2.3, "hole_masses_by_direction_mₑ": {"at 12° from [10−1]": 1.2, "at 11° from [101]": 3.3, "along b": 6.8}, "hole_density_of_states_mass_mₑ": 1.5, "effective_density_of_valence_states_at_300_K_per_cm3": 4.8e+19, "valence_top_at": "zone-boundary point k = (0.5, 0.5, 0)", "distance_to_the_next_valence_band_of_its_spin_eV": 0.24, "distance_to_the_valence_top_of_the_other_spin_eV": 0.07}, "ground_state": {"method": "r²SCAN+U", "program": "dft", "energy_above_hull_meV_per_atom": 134, "magnetic_order": "ferromagnetic", "kind_of_order_is_decided_in_this_method": false}, "notes_on_the_results": {"notes": ["The conduction band comes within 0.02 eV of its bottom at the zone-boundary point k = (0.5, 0.5, 0) too.", "Electrons, whose edge lies at a point near k = (0.44, 0, 0.29): 8.30 mₑ at 10° from a, 37.6 at 10° from the normal to the ab plane and 310 along b, with a harmonic mean of 19.9. Their band comes within 0.02 eV of that edge at the zone-boundary point k = (0.5, 0.5, 0), where the gap counts as direct. Their density-of-states mass, that of one band with both spins which would hold as many carriers as all their valleys do, is 9.00 mₑ. At the edge's own wavevector, the next band of its spin lies 0.20 eV higher. Among the states within 0.1 eV of the edge, that vertical distance falls to about 0.06 eV. The other spin's edge lies about 1.05 eV higher.", "The gap of these bands, 1.25 eV, is well under HSE06's, 2.26, so their edges may be other states than the real ones, or have other shapes.", "The remaining notes are on the crystal's structure and ground state.", "The magnetic order is undecided, since the lowest states are too close to rank with confidence. The spins lie 7.1 Å or more apart and hardly couple, so they would be paramagnetic at all but the lowest temperatures.", "The gap depends on the order: in r²SCAN+U and on the same k-points, another state, with opposed spins and no net moment, has a gap that is 0.06 eV wider."]}, "run_times": {"this_property": ["r²SCAN+U single point with band energies, 6 runs (12 atoms, 112 k-points, spin-polarised): from 58 s (bands at 1 k-point) to 3.0 min (bands at 320 k-points) on 16 vCPUs (Intel Xeon), summing to 11 min.", "BoltzTraP2, band interpolation and Boltzmann transport (12 atoms, 8 bands, 406 irreducible k-points): 5 s on 4 vCPUs (AMD EPYC).", "Together these used 2.9 vCPU-hours."]}}